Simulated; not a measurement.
{"formula": "La2Br5", "space_group": "P2_1/m", "property": "lattice thermal conductivity", "of": {"temperature_K": 300}, "method": {"name": "the phonons' Boltzmann equation with three-phonon, four-phonon and isotope scattering but none by spins, and wave-like tunnelling between branches, on forces from r²SCAN+rVV10", "program": "The DFT code, phono3py 4.13 and FourPhonon 1.3, with our own scripts for the force constants", "known_error": "In our test of r²SCAN near 300 K on 44 crystals that are bonded in three dimensions, it lay typically 13% above single crystals' measured values and 50% above polycrystals', and one in ten was off by a factor of 2. None of those was a metal or a magnet, or held hydrogen."}, "notes": ["The conductivity is a mean over directions, for the perfect lattice as it is at 0 K, whether or not that survives to this temperature.", "The force constants were fitted to the forces in 50 randomly displaced supercells, with Born charges found by perturbation theory with PBEsol, on the crystal as relaxed in that.", "The forces are those of the antiferromagnetic state that was calculated, at 0 K. Heat that the spins carry is left out, and so is their scattering of phonons. That scattering would lower the lattice's part, above all where the spins are disordered. In our test at 300 K, MnF₂, MnO and MnTe, and NiO and Fe₂O₃ with a U, came out at 0.7 to 1.4 times their measured conductivities, but Cr₂O₃ at 3.4 times.", "The strongest bonds set the cubic forces' share, which says little of a loosely held atom.", "The carriers' medians are weighted by the heat that each mode carries, and that of the free path needn't be the product of the other two. These medians follow whichever modes still carry the heat, so more scattering can raise them.", "The carriers' speed along a direction is only its part that way, and the figures that name no direction are of the mean.", "Branches are counted from the lowest at each wavevector.", "The phonons' mesh has 525 wavevectors, and a listed mode's share of the heat is that of all its equivalent wavevectors together. The modes nearest Γ also stand for the longer waves that the mesh misses, so their shares, and those of the lowest frequencies, depend on the mesh.", "Tunnelling between branches is in the conductivity, and is left out of the shares of the heat and of the medians.", "An element's sites are numbered in the order in which the structure lists them.", "The heat capacity and the diffusivity too are the vibrations' alone.", "Wavevectors q are in the reciprocal axes of the conventional cell.", "The remaining notes are on the crystal's structure and ground state.", "r²SCAN+rVV10 can choose the wrong magnetic order, or give one to a crystal that really has none."], "caution": "The crystal's structure or ground state is in some doubt; see the notes after the results.", "values": {"conductivity_W_per_m_K": 1.4, "conductivity_by_axis_W_per_m_K": {"a": 0.99, "b": 2.0, "c": 1.3}, "principal_conductivities_W_per_m_K": [0.78, 1.5, 2.0], "isotopically_pure_conductivity_W_per_m_K": 1.4, "conductivity_in_100_nm_grains_W_per_m_K": 1.0, "conductivity_by_axis_within_one_100_nm_grain_W_per_m_K": {"a": 0.74, "b": 1.5, "c": 0.93}, "frequency_below_which_heat_is_carried_in_100_nm_grains_cm-1": {"50%": 38, "90%": 103}, "percent_of_heat_by_the_lowest_three_branches_in_100_nm_grains": 51, "lattice_thermal_diffusivity_mm2_per_s": 1.1, "isochoric_heat_capacity_MJ_per_m3_K": 1.26, "heat_carriers": {"median_free_path_nm": 23, "median_speed_km_per_s": 1.6, "median_lifetime_ps": 13, "percent_of_heat_capacity_that_carries_half_the_heat": 1.1}, "heat_carriers_along_the_best_direction": {"median_speed_km_per_s": 1.3, "median_lifetime_ps": 9.9, "percent_of_heat_capacity_that_carries_half_the_heat": 0.91}, "heat_carriers_along_the_worst_direction": {"median_speed_km_per_s": 1.0, "median_lifetime_ps": 14, "percent_of_heat_capacity_that_carries_half_the_heat": 0.45}, "frequency_below_which_heat_is_carried_cm-1": {"50%": 30, "90%": 82}, "percent_of_heat_by_frequency_cm-1": {"0 to 20": 29, "20 to 40": 35, "40 to 60": 15, "60 to 80": 10, "80 to 100": 3, "100 to 120": 2, "120 to 140": 3, "over 140": 2}, "percent_of_heat_by_branch": {"1": 18, "2": 21, "3": 24, "4": 6, "5": 6, "6": 3, "7 to 42": 23}, "modes_that_carry_the_most_heat": [{"branch": 3, "at": "q = (0, 1/15, 0)", "equivalent_wavevectors": 2, "frequency_cm-1": 17, "speed_km_per_s": 3.3, "lifetime_ps": 98, "percent_of_heat": 5.1}, {"branch": 3, "at": "q = (0, 0, 1/5)", "equivalent_wavevectors": 2, "frequency_cm-1": 15, "speed_km_per_s": 3.3, "lifetime_ps": 61, "percent_of_heat": 3.0}, {"branch": 3, "at": "q = (0, 1/15, 1/5)", "equivalent_wavevectors": 4, "frequency_cm-1": 24, "speed_km_per_s": 3.3, "lifetime_ps": 33, "percent_of_heat": 2.9}, {"branch": 3, "at": "q = (1/7, 1/15, 0)", "equivalent_wavevectors": 4, "frequency_cm-1": 25, "speed_km_per_s": 3.0, "lifetime_ps": 23, "percent_of_heat": 1.9}, {"branch": 2, "at": "q = (0, 1/15, 0)", "equivalent_wavevectors": 2, "frequency_cm-1": 11, "speed_km_per_s": 2.0, "lifetime_ps": 83, "percent_of_heat": 1.6}, {"branch": 2, "at": "q = (0, 0, 1/5)", "equivalent_wavevectors": 2, "frequency_cm-1": 10, "speed_km_per_s": 1.9, "lifetime_ps": 92, "percent_of_heat": 1.6}, {"branch": 2, "at": "q = (0, 1/15, 1/5)", "equivalent_wavevectors": 4, "frequency_cm-1": 14, "speed_km_per_s": 1.9, "lifetime_ps": 48, "percent_of_heat": 1.4}, {"branch": 1, "at": "q = (1/7, 0, 0)", "equivalent_wavevectors": 2, "frequency_cm-1": 11, "speed_km_per_s": 1.8, "lifetime_ps": 70, "percent_of_heat": 1.4}], "heat_capacity_weighted_anharmonic_linewidth_percent_of_frequency": 1.9, "cubic_forces_at_classical_thermal_displacements_percent_of_harmonic": 20, "four_phonon_percent_of_heat_carrying_phonons_scattering": 8, "tunnelling_percent_of_conductivity": 9}, "structure": {"cell": {"a": 7.822, "b": 4.267, "c": 13.434, "beta": 91.58}, "sites": [["La", "2e", 0.0703, 0.25, 0.3373], ["La", "2e", 0.5731, 0.25, 0.8404], ["Br", "2e", 0.1518, 0.25, 0.5685], ["Br", "2e", 0.3073, 0.25, 0.0104], ["Br", "2e", 0.6526, 0.25, 0.6194], ["Br", "2e", 0.6747, 0.25, 0.2308], ["Br", "2e", 0.9573, 0.25, 0.825]], "relaxed_in": "r²SCAN+rVV10", "starting_structure": "a measured one from the Crystallography Open Database"}, "ground_state": {"method": "r²SCAN+rVV10", "program": "dft", "energy_above_hull_meV_per_atom": 0, "magnetic_order": "antiferromagnetic", "kind_of_order_is_decided_in_this_method": false}, "notes_on_the_results": {"notes": ["The direction of the lowest principal value lies 33° from the normal to b and c.", "The conductivity would be 9% higher without four-phonon scattering, and 1% lower in the relaxation-time approximation.", "Our own correction for the longest sound waves, which phono3py's mesh samples poorly, gives 12% of the conductivity.", "The grains' walls are taken to scatter every phonon. The conductivity in grains includes 0.13 W/(m K) of tunnelling, which was calculated again with the walls' scattering added to the modes' widths. The values by axis within one grain include tunnelling.", "Tunnelling isn't calculated again for the mean values without four-phonon scattering and with one isotope of each element, but is held at 0.12 W/(m K).", "By the fitted force constants, the lowest optical mode at Γ is 32 cm⁻¹, moving the atoms mostly along a, with 53% of its kinetic energy on Br (17% on Br3 and 17% on Br4) and 47% on La (29% on La1 and 18% on La2); and the lowest mode of the waves that double the cell, at q = (0, 0, 1/2), is 20 cm⁻¹, moving the atoms mostly along a, with 58% of its kinetic energy on Br (16% on Br2 and 15% on Br5) and 42% on La (27% on La2 and 15% on La1). Under 40 cm⁻¹ the fit can be off by tens of cm⁻¹, and can hide a weak instability. A mode can be low because its atoms are heavy, so these shares needn't show which atom is held most loosely.", "A separate calculation of its harmonic spectrum, by frozen waves, found no imaginary mode at its own wavevectors.", "The remaining notes are on the crystal's structure and ground state.", "The magnetic order is undecided, since the lowest states are too close to rank with confidence.", "The gap depends on the order: in r²SCAN+rVV10 and on the same k-points, another state, with a net moment of 1.0 μB per formula unit, has a gap that is 0.21 eV narrower.", "Where a spin is spread over several atoms, as here, the gap in r²SCAN+rVV10 was typically about half of HSE06's in our tests."]}, "run_times": {"this_property": ["Drawing of randomly displaced supercells: 2 s on 4 vCPUs (AMD EPYC).", "r²SCAN+rVV10 single point, 54 runs (spin-polarised): from 22 s (112 atoms, 1 k-point) to 4.7 min (140 atoms, 2×2×2 k-mesh) on 16 vCPUs, summing to 53 min.", "PBEsol single point, 3 runs (28 atoms, spin-polarised): from 11 s (18 k-points) to 33 s (96 k-points) on 16 vCPUs (AMD EPYC), summing to 62 s.", "PBEsol relaxation (28 atoms, 32 k-points, spin-polarised, 5 steps): 27 s on 16 vCPUs (AMD EPYC).", "PBEsol single point with band energies, 2 runs (28 atoms, 48 k-points, spin-polarised): 39 s (bands at 20 k-points) and 68 s (bands at 64 k-points) on 16 vCPUs (AMD EPYC).", "PBEsol DFPT permittivity and Born charges with their ground state (28 atoms, 48 k-points, 192-point k-mesh for the field's response in a reduced basis, spin-polarised): 11 min on 32 vCPUs (AMD EPYC).", "phono3py and FourPhonon, phonon Boltzmann transport with three-phonon scattering and randomly sampled four-phonon processes, after a fit of force constants to given forces (14 atoms, 525 three-phonon q-points): 6.0 min on 16 vCPUs (AMD EPYC).", "Together these used 23 vCPU-hours."]}}